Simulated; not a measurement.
{"formula": "In3Sn", "space_group": "Immm", "property": "plasma frequency and Fermi velocity", "method": {"name": "r²SCAN", "program": "The DFT code and BoltzTraP2 26.3.1", "known_error": "In our tests on 28 metals, its plasma frequencies missed the measured ones by 13% in the median and were mostly too high, most of all in the magnets Fe and FeSn, at 1.7 and 2.6 times the measured."}, "notes": ["BoltzTraP2 interpolated the bands from 2189 irreducible k-points. The sums over the Fermi surface are at 300 K, without spin–orbit coupling. The plasma frequency is Drude's, unscreened. All electrons are taken to have one mean free path λ, which isn't calculated. Correlations that make electrons heavier are left out.", "The remaining notes are on the crystal's structure and ground state.", "r²SCAN puts grey tin, the reference for Sn, about 0.1 eV per atom too far below white tin, the metal (against the real difference in Mehl et al., arXiv:2010.07168). So a metal's formation energy can be about 0.1 eV too high for each Sn atom, as our fit to measured intermetallics also finds, with a wide scatter. That changes its energy above the hull only where elemental Sn is a competing phase."], "caution": "The crystal's structure or ground state is in some doubt; see the notes after the results.", "values": {"plasma_frequency_eV": 9.16, "rms_fermi_velocity_1e5_m_per_s": 13.5, "resistivity_times_mean_free_path_1e-16_ohm_m2": 8.35, "lowest_plasma_frequency_eV": 7.93, "highest_plasma_frequency_eV": 10.15, "resistivity_times_mean_free_path_along_best_axis_1e-16_ohm_m2": 7.0, "resistivity_times_mean_free_path_along_worst_axis_1e-16_ohm_m2": 10.3}, "structure": {"cell": {"a": 3.311, "b": 5.681, "c": 11.388}, "sites": [["In", "2a", 0, 0, 0], ["In", "4j", 0.5, 0, 0.2547], ["Sn", "2c", 0.5, 0.5, 0]], "relaxed_in": "r²SCAN", "starting_structure": "a calculated one from the Alexandria database"}, "ground_state": {"method": "r²SCAN", "program": "dft", "energy_above_hull_meV_per_atom": 84, "magnetic_order": "none"}, "notes_on_the_results": {"notes": ["The plasma frequency is 10.15 eV along a, 9.27 along b and 7.93 along c, with a root mean square of 9.16. On their own k-mesh, these sums have 0.47 states per eV and atom at the Fermi level.", "The resistivity times λ is 7.00 × 10⁻¹⁶ Ω m² along a, 8.35 along b and 10.3 along c, with a harmonic mean of 8.35.", "The remaining notes are on the crystal's structure and ground state.", "The crystal's relaxation moved far from the starting structure.", "The crystal's relaxation began in space group Imm2 with 4 atoms in the primitive cell, and ended within 0.03 Å of the higher symmetry of space group Immm.", "Another structure of this formula, one from the Materials Project in space group C2/m, lies 7 meV per atom below the crystal."]}, "run_times": {"this_property": ["r²SCAN single point with band energies, 5 runs (4 atoms, 432 k-points): from 16 s (bands at 112 k-points) to 50 s (bands at 320 k-points) on 4 vCPUs (Intel Xeon), summing to 2.7 min.", "r²SCAN single point with band energies, 2 runs (4 atoms, 432 k-points): 28 s (bands at 766 k-points) and 47 s (bands at 2,189 k-points) on 16 vCPUs (Intel Xeon).", "BoltzTraP2, band interpolation and Boltzmann transport, 4 runs (4 atoms): from 9 s (5 bands, 112 irreducible k-points) to 40 s (6 bands, 2,189 irreducible k-points) on 4 vCPUs (AMD EPYC), summing to 78 s.", "Together these used 36 vCPU-minutes."]}}